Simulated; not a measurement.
{"formula": "Re2O5(SO4)2", "space_group": "Pba2", "property": "effective masses", "method": {"name": "r²SCAN+rVV10 without spin–orbit coupling or phonons, as the bare bands' conductivity masses, averaged over each edge's carriers at 300 K", "program": "The DFT code and BoltzTraP2 26.3.1"}, "notes": ["The layers lie in the ab plane.", "A carrier's mass is the harmonic mean over directions.", "The distance to the next band is the least at one k-point, among the states within 0.1 eV of the edge.", "Spin–orbit coupling on its heavy atoms can change the masses markedly.", "Values are capped at 50 mₑ. A heavier mass is only rough, and the interpolation's noise can make it far too light.", "Coordinates of k are in the reciprocal axes of the conventional cell.", "The remaining notes are on the crystal's structure and ground state.", "The gap in r²SCAN+rVV10 is typically 20 to 30% too narrow, by our tests.", "With spin–orbit coupling a gap in r²SCAN+rVV10 is usually too narrow, so it needn't be nearer the real one than the gap without."], "caution": "Some of these results are doubtful; see the notes after them.", "structure": {"cell": {"a": 8.336, "b": 9.63, "c": 5.871}, "sites": [["Re", "4c", 0.1794, 0.1073, 0], ["S", "4c", 0.1358, 0.8244, 0.3337], ["O", "2a", 0, 0, 0.9217], ["O", "4c", 0.0375, 0.1463, 0.3068], ["O", "4c", 0.1101, 0.258, 0.8959], ["O", "4c", 0.159, 0.6868, 0.1973], ["O", "4c", 0.1808, 0.8062, 0.5639], ["O", "4c", 0.1929, 0.5506, 0.7995], ["O", "4c", 0.2328, 0.9294, 0.2096]], "relaxed_in": "r²SCAN+rVV10", "starting_structure": "a measured one from the Crystallography Open Database"}, "values": {"electron_mass_mₑ": 18, "electron_masses_by_direction_mₑ": {"along b": 9.6, "along a": 16, "along c": "over 50"}, "electron_mass_within_layers_mₑ": 12, "electron_density_of_states_mass_mₑ": 20, "effective_density_of_conduction_states_at_300_K_per_cm3": 2.2e+21, "conduction_bottom_at": "near k = (0.33, 0, 0.4)", "distance_to_the_next_conduction_band_eV": 0.0, "hole_mass_mₑ": 7.6, "hole_masses_by_direction_mₑ": {"along b": 4.6, "along c": 6.1, "along a": "over 50"}, "hole_mass_within_layers_mₑ": 8.7, "hole_density_of_states_mass_mₑ": 10, "effective_density_of_valence_states_at_300_K_per_cm3": 8.4e+20, "valence_top_at": "Γ", "distance_to_the_next_valence_band_eV": 0.0}, "ground_state": {"method": "r²SCAN+rVV10", "program": "dft", "energy_above_hull_meV_per_atom": 0, "magnetic_order": "none"}, "notes_on_the_results": {"notes": ["Electrons, whose edge lies at a point near k = (0.33, 0, 0.4): 9.61 mₑ along b, 15.9 along a and 230 along c, with a harmonic mean of 17.5. Within the layers the mass runs from 9.61 mₑ along b to 15.9 along a, with a harmonic mean of 12.0. Their density-of-states mass, with all bands and valleys, is 19.7 mₑ. At the edge's own wavevector, the next band lies 0.06 eV higher. Among the states within 0.1 eV of the edge, that vertical distance falls to zero.", "Holes, whose edge lies at Γ: 4.62 mₑ along b, 6.06 along c and 69 along a, with a harmonic mean of 7.58. Within the layers the mass runs from 4.62 mₑ along b to 69 along a, with a harmonic mean of 8.66, or 8.46 with the heavier counted as 50. Their density-of-states mass, with all bands and valleys, is 10.4 mₑ. At the edge's own wavevector, the next band lies 0.03 eV lower. Among the states within 0.1 eV of the edge, that vertical distance falls to zero.", "HSE06 puts the conduction bottom near k = (0.33, 0, 0.5), so the electrons' masses may differ from these.", "With spin–orbit coupling the valence top is at a point near k = (0.33, 0, 0), so the holes' masses may differ from these."], "on_the_method": {"known_error": "We have no test on bands as narrow as its electrons' and holes', whose masses depend strongly on the functional, and whose real carriers often hop as small polarons."}}, "run_times": {"this_property": ["r²SCAN+rVV10 single point with band energies, 5 runs (34 atoms, 24 k-points): from 22 s (bands at 30 k-points) to 91 s (bands at 320 k-points) on 16 vCPUs (AMD EPYC), summing to 5.5 min.", "r²SCAN+rVV10 single point with band energies (34 atoms, 24 k-points, bands at 2 k-points): 28 s on 4 vCPUs (AMD EPYC).", "BoltzTraP2, band interpolation and Boltzmann transport (34 atoms, 13 bands, 323 irreducible k-points): 6 s on 4 vCPUs (Intel Xeon).", "Together these used 90 vCPU-minutes."]}}